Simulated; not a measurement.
{"formula": "Sr2SiO4", "space_group": "P2_1/m", "property": "orbital make-up of the electronic states", "method": {"name": "r²SCAN, with Löwdin's projections of the states", "program": "our DFT code", "known_error": "In our tests on 61 crystals, our DFT code and VASP agreed within 0.05 eV on a centre and 1 point on a share nine times in ten, but another choice of orbitals often changes a share by 10 to 60% of itself, and typically moves a centre by 0.1 eV, or by 0.3 for an early metal's d and 0.7 for a metal's p."}, "notes": ["Our DFT code projects the states on free atoms' orbitals, made orthogonal by Löwdin's method, and our own script averages over energy, so counts and shares are approximate.", "A shell's centre is the mean energy of the middle 80% of its filled states, over all its element's atoms, and its marks are the means around their 10% and 90% points. Its count includes its share of the bonds, so a formally empty shell has one too.", "What a shell has below the lowest energy that is counted, as in the 2s bands of N, O and F, is left out, so its count can be short.", "Energies are from the valence-band top, and states are counted down to −12 eV. A shell may have gaps between its marks, so its centre is a mean and needn't be a level. Weight in a distant band can pull a mark far out, and the centre too.", "The shares of the highest filled and the lowest empty state are means over any states that are degenerate with them. Those within 0.3 eV can differ, since a flatter band nearby can outweigh that state.", "The empty d shell of Sr is projected on for the shares, and not for the counts.", "The d shell of Sr is wide enough to take in part of the neighbours' states, so its weight in the filled states can be too high.", "The remaining notes are on the crystal's structure and ground state.", "The gap in r²SCAN is typically 20 to 30% too narrow, by our tests."], "caution": "Some of these results are doubtful; see the notes after them.", "values": {"filled_shells": {"Si 3p": {"electrons_per_atom": 0.9, "centre_eV": -3.31, "lower_mark_eV": -3.7, "upper_mark_eV": -2.4}, "O 2p": {"electrons_per_atom": 5.2, "centre_eV": -1.76, "lower_mark_eV": -3.9, "upper_mark_eV": -0.4}}, "shares_within_0.3_eV_of_the_valence_band_top_percent": {"O 2p": 95, "Sr 4d": 3, "the rest": 2}, "shares_within_0.3_eV_of_the_conduction_band_bottom_percent": {"Sr 4d": 14, "O 2p": 3, "Si 3p": 1, "the rest": 82}, "shares_of_the_highest_filled_state_percent": {"O 2p": 97, "Sr 4d": 2, "the rest": 1}, "shares_of_the_lowest_empty_state_percent": {"Sr 4d": 11, "Si 3p": 1, "O 2p": 1, "the rest": 87}}, "structure": {"cell": {"a": 5.542, "b": 5.695, "c": 6.951, "beta": 109.13}, "sites": [["Sr", "2e", 0.1879, 0.25, 0.027], ["Sr", "2e", 0.2982, 0.25, 0.5721], ["Si", "2e", 0.7625, 0.25, 0.2073], ["O", "2e", 0.5642, 0.25, 0.3374], ["O", "2e", 0.6141, 0.25, 0.9604], ["O", "4f", 0.0461, 0.5232, 0.7361]], "relaxed_in": "r²SCAN", "starting_structure": "a calculated one from the Alexandria database"}, "ground_state": {"method": "r²SCAN", "program": "our DFT code", "energy_above_hull_meV_per_atom": 72, "magnetic_order": "none"}, "notes_on_the_results": {"notes": ["The rest of the states lies in shells that aren't named, such as most elements' outer s, or in no orbital, as between the atoms. At the conduction-band bottom it is so large that the named shells are a poor description. Most metals' empty p shells aren't projected on, so their neighbours' counts and shares take in part of that weight.", "The remaining notes are on the crystal's structure and ground state.", "The crystal lies 72 meV per atom above another structure of this formula, one from the Materials Project in space group P2_1/c."]}, "run_times": {"this_property": ["Our DFT code, r²SCAN single point with density of states, 2 runs (14 atoms, 100 k-points, 990-point k-mesh for the density of states): 22 to 23 s each on 16 vCPUs (AMD EPYC).", "Of these, the runs added for the analysis of the shells (methods run: r²SCAN) used 5.9 vCPU-minutes.", "Of these, the runs added for the analysis of the band edges (methods run: r²SCAN) used 6.1 vCPU-minutes.", "A calculation may also rest on runs that weren't added for it."]}}